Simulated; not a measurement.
{"molecule": "Mo(C4H6)", "what": "How (butadiene)molybdenum ionises, takes up an electron and breaks into ions, in the gas", "formula": "C4H6Mo", "ligands": {"C4H6": "butadiene"}, "about": "Each species is calculated as one molecule in vacuum, in its lowest form found. Molecules are chosen to fill series, and some have never been made.", "series": ["The ions of M(C4H6), in the gas", "The ions of MoL (L neutral), in the gas", "The ions of Mo(C4H6)(CO)ₙ, in the gas", "Ions by the loss of C4H6 from M(C4H6), in the gas", "Ions by the loss of L from MoL (L neutral), in the gas", "Ions by the loss of C4H6 from Mo(C4H6)(CO)ₙ, in the gas"], "method": {"program": "PySCF 2.15.1, with density fitting. Our own code converges most of its orbitals, by direct minimisation, moves the atoms, and does some of its sums in a faster order.", "structures": "Relaxed in ωB97X-D3(BJ) and def2-TZVP (def2-SVP on C and H past 12 atoms), with core potentials beyond Kr, and with diffuse s and p functions for an anion. Differences of its forces gave the harmonic vibrations. Hirshfeld's charges and spins rest on spherical, spin-restricted Hartree–Fock atoms in their ground configurations, with fractional fillings.", "search": "A neutral's shapes, conformers and spins were searched with the learned potential OrbMol-v2, and then with DFT. Each ion was relaxed in its likely spins, first in def2-SVP, from the neutral's structure, from forms that the potential proposed and, with up to 8 atoms, from stretched and bent ones. It's the lowest form that any start reached, even if its bonds changed. Other isomers weren't searched for, and may lie lower.", "energies": "Differences of single points on those structures, with all electrons and scalar relativity (X2C), in x2c-TZVPPall with diffuse s, p and d functions (on H, x2c-TZVPall with a diffuse s). Each electronic state is the lowest found in ωB97X-D3(BJ), and the other methods start from it. Open shells are unrestricted, and so is a singlet where that was found to lower it. The main method is ωB97M-V, whose VV10 term is added after convergence, and B2GP-PLYP is a double hybrid. Each species has the spin that is lowest in ωB97M-V, unless all three other functionals put another lower. PBE0, and r²SCAN more so, tend to spread a hole or an extra electron too widely, which makes such ions too stable. An anion counts only if it holds its electron, in ωB97M-V and at its own structure, since the energy of one that doesn't depends on the basis.", "CCSD(T)": "On BHandHLYP's determinant of the same state, in x2c-QZVPPall with diffuse s to f functions (on H, x2c-TZVPPall with diffuse s and p). The empty orbitals are cut to the natural ones with fillings over about 10⁻⁴, and MP2 adds the rest. The valence is correlated, with the outer core of groups 1 to 12 and the filled d shell of groups 13 and 14. It isn't extrapolated to a complete basis.", "shared_terms": "Every method's value includes the same spin–orbit shift, from two-component X2C with Boettger's screening, in a split-valence basis, with 30% exact and 70% non-collinear Slater exchange, whose spin part is scaled where a transition metal's spin would otherwise change. In tests that scaling itself lowered a state by up to 0.14 eV (2% of an ionisation energy), and which states had it isn't recorded. The shift can also miss much of a degenerate level's lowering, which matters most in small radicals of heavy metals. Adiabatic values and thresholds are for 0 K, with the same unscaled zero-point energies. Vertical ones have none. An affinity is positive where the anion lies below the neutral.", "neutrals_whose_search_was_refined_in_PBE0-D3(BJ)_in_dft": ["1,3-C4H6"]}, "checks_against_measurements": ["On 24 measured vertical ionisation energies of transition metals' compounds (d⁰ and d¹⁰ halides and oxides, metallocenes and two carbonyls), ωB97M-V is off by a mean of 0.22 eV (2.3%), which passes the limit of 5% that was set beforehand, as do its trends. It had no case like this one, so this counts as unchecked.", "On 23 measured adiabatic ionisation energies of transition metals' compounds (small oxides, carbonyls, Cp compounds and three monofluorides), ωB97M-V is off by a mean of 0.22 eV (2.9%), which passes the limit of 5% that was set beforehand, as do its trends. It had no case like this one, so this counts as unchecked.", "On 36 measured adiabatic electron affinities of transition metals' compounds (mostly oxides and carbonyls, with only two halides), ωB97M-V is off by a mean of 0.20 eV (9.8%), which passes the limit of 12% that was set beforehand, as do its trends. It had no case like this one, so this counts as unchecked.", "On 14 measured vertical detachment energies (two thirds of them of metal halides' closed-shell anions), ωB97M-V is off by a mean of 0.13 eV (2.7%), but that is too few to judge. It gave no value for 1 more. Its mean signed error is -2.0%, and its largest is 0.22 eV. Its differences between related molecules are 17% off, and 5 of the 5 that are clearly not zero have the right sign. The other methods' mean errors are PBE0-D3(BJ) 11.1% on 14, r²SCAN-D4 15.0% on 14, B2GP-PLYP-D3(BJ) 5.4% on 14, CCSD(T) 1.2% on 14.", "On 16 measured thresholds of dissociative ionisation (of halomethanes, three hydrides and three carbonyls), ωB97M-V is off by a mean of 0.25 eV (2.1%), which passes the limit of 3% that was set beforehand, as do its trends. It had no case like this one, so this counts as unchecked.", "Vertical affinities and the other thresholds have no check of their own."], "check_of_the_search": "120 of these molecules, of up to 25 atoms, were drawn at random and calculated again from other starts, with twice the search. Of 63 main-group ones, 59 kept their ionisation energies and adiabatic affinity within 0.05 eV (about 0.5% of an ionisation energy), and in 1 a value changed by over 0.2 eV or only one search found the ion. Of 57 with a transition metal, 54 kept their ionisation energies and adiabatic affinity within 0.05 eV (about 0.5% of an ionisation energy), and in none a value changed by over 0.2 eV or only one search found the ion.", "check_in_a_second_code": "Psi4 1.11 repeated ωB97M-V's single points for 56 small molecules drawn at random, from its own first guess and with no search for the electronic state. Of 99 adiabatic ionisation energies and affinities, 88 agree within 0.02 eV (about 0.2% of an ionisation energy, or 1% of an affinity), and 9 differ by over 0.1 eV. In 8 of those Psi4's total energies are the higher, as they would be if it stopped in a higher state. The median difference is 0.3 meV. ", "doubts": ["Some of these results are doubtful; see the notes after them."], "ionisation": {"vertical_ionisation_energy": {"eV": {"ωB97M-V": 5.99, "PBE0-D3(BJ)": 5.94, "r²SCAN-D4": 5.96, "B2GP-PLYP-D3(BJ)": 6.07, "CCSD(T)": 6.07}, "agreement": "They agree on its sign, and span 0.13 eV (2% of ωB97M-V's).", "of_which_eV": {"spin–orbit": 0.01}}, "adiabatic_ionisation_energy": {"eV": {"ωB97M-V": 5.7, "PBE0-D3(BJ)": 5.69, "r²SCAN-D4": 5.71, "B2GP-PLYP-D3(BJ)": 5.79, "CCSD(T)": 5.79}, "agreement": "They agree on its sign, and span 0.10 eV (2% of ωB97M-V's).", "of_which_eV": {"zero-point": 0.05, "spin–orbit": 0.01}}, "the_ion's_relaxation_from_the_neutral's_structure_in_ωB97M-V_eV": -0.34, "the_orbital_that_is_emptied_in_ωB97M-V": {"percent_on": {"Mo 4d": 79, "C 2p": 18}, "rms_radius_Å": 1.5, "without_that_electron_it_is_a": "quartet"}}, "attachment": {"vertical_electron_affinity": {"eV": {"ωB97M-V": 0.51, "PBE0-D3(BJ)": 0.63, "r²SCAN-D4": 0.65, "B2GP-PLYP-D3(BJ)": 0.59, "CCSD(T)": 0.69}, "agreement": "They agree on its sign, and span 0.18 eV (35% of ωB97M-V's).", "of_which_eV": {"spin–orbit": 0.0}}, "adiabatic_electron_affinity": {"eV": {"ωB97M-V": 0.61, "PBE0-D3(BJ)": 0.66, "r²SCAN-D4": 0.75, "B2GP-PLYP-D3(BJ)": 0.45, "CCSD(T)": 0.7}, "agreement": "They agree on its sign, and span 0.30 eV (49% of ωB97M-V's).", "of_which_eV": {"zero-point": 0.04, "spin–orbit": -0.01}}, "anion's_vertical_detachment_energy": {"eV": {"ωB97M-V": 0.76, "PBE0-D3(BJ)": 0.76, "r²SCAN-D4": 0.79, "B2GP-PLYP-D3(BJ)": 0.72, "CCSD(T)": 0.8}, "agreement": "They agree on its sign, and span 0.08 eV (11% of ωB97M-V's).", "of_which_eV": {"spin–orbit": -0.01}}, "the_ion's_relaxation_from_the_neutral's_structure_in_ωB97M-V_eV": -0.06, "the_extra_electron's_orbital_in_the_relaxed_anion_in_ωB97M-V": {"percent_on": {"Mo 4d": 48, "Mo 5s": 20, "C 2p": 18, "beyond the free atoms' filled and partly filled shells": 11}, "rms_radius_Å": 2.1, "without_that_electron_it_is_a": "quintet"}}, "breaking": {"a_threshold_is": "The least energy that an electron has to bring, for two parts at rest in their lowest forms. An ion can appear later than that, since no barrier or rate of breaking is calculated, and attachment happens only at the molecule's resonances, which aren't calculated either. A negative threshold means that the step gives out energy. To break a bond into neutrals or an ion pair, an electron usually has to excite the molecule first, which can take several eV more than the energy given. Only the breaks that are listed were calculated, and another, such as one within a ligand or the loss of H2 or HX, may need less.", "breaks": [{"parts": [{"species": "Mo", "name": "molybdenum atom", "spins": {"Mo": "septet", "Mo⁺": "sextet", "Mo⁻": "sextet"}, "in_ωB97M-V_eV": {"adiabatic ionisation energy": 6.91, "adiabatic electron affinity": 0.62}}, {"species": "1,3-C4H6", "name": "1,3-butadiene", "spins": {"1,3-C4H6": "singlet", "1,3-C4H6⁺": "doublet"}, "in_ωB97M-V_eV": {"adiabatic ionisation energy": 8.76}, "notes": ["No form of 1,3-C4H6⁻ was found that holds its electron and lies less than 1 eV above 1,3-C4H6, in ωB97X-D3(BJ) and without zero-point energy."]}], "thresholds": [{"bond dissociation energy at 0 K": "Mo(C4H6) → Mo + 1,3-C4H6", "eV": {"ωB97M-V": 1.16, "PBE0-D3(BJ)": 1.18, "r²SCAN-D4": 1.11, "B2GP-PLYP-D3(BJ)": 1.42, "CCSD(T)": 1.16}, "agreement": "They agree on its sign, and span 0.31 eV (27% of ωB97M-V's).", "of_which_eV": {"zero-point": -0.01, "spin–orbit": 0.01}}, {"dissociative ionisation": "e⁻ + Mo(C4H6) → Mo⁺ + 1,3-C4H6 + 2 e⁻", "eV": {"ωB97M-V": 8.07, "PBE0-D3(BJ)": 8.37, "r²SCAN-D4": 8.58, "B2GP-PLYP-D3(BJ)": 8.39, "CCSD(T)": 8.25}, "agreement": "They agree on its sign, and span 0.51 eV (6% of ωB97M-V's).", "of_which_eV": {"zero-point": -0.01, "spin–orbit": 0.01}, "dissociation_energy_of_Mo(C4H6)⁺_into_these_in_ωB97M-V_eV": 2.38}, {"dissociative ionisation": "e⁻ + Mo(C4H6) → Mo + 1,3-C4H6⁺ + 2 e⁻", "eV": {"ωB97M-V": 9.92, "PBE0-D3(BJ)": 9.86, "r²SCAN-D4": 9.72, "B2GP-PLYP-D3(BJ)": 10.22, "CCSD(T)": 10.2}, "agreement": "They agree on its sign, and span 0.50 eV (5% of ωB97M-V's).", "of_which_eV": {"zero-point": -0.03, "spin–orbit": 0.01}, "dissociation_energy_of_Mo(C4H6)⁺_into_these_in_ωB97M-V_eV": 4.22}, {"dissociative attachment": "e⁻ + Mo(C4H6) → Mo⁻ + 1,3-C4H6", "eV": {"ωB97M-V": 0.54, "PBE0-D3(BJ)": 0.83, "r²SCAN-D4": 0.78, "B2GP-PLYP-D3(BJ)": 0.85, "CCSD(T)": 0.46}, "agreement": "They agree on its sign, and span 0.39 eV (72% of ωB97M-V's).", "of_which_eV": {"zero-point": -0.01, "spin–orbit": 0.01}, "dissociation_energy_of_Mo(C4H6)⁻_into_these_in_ωB97M-V_eV": 1.15}, {"ion pair": "e⁻ + Mo(C4H6) → Mo⁻ + 1,3-C4H6⁺ + e⁻", "eV": {"ωB97M-V": 9.3, "PBE0-D3(BJ)": 9.51, "r²SCAN-D4": 9.4, "B2GP-PLYP-D3(BJ)": 9.65, "CCSD(T)": 9.49}, "agreement": "They agree on its sign, and span 0.35 eV (4% of ωB97M-V's).", "of_which_eV": {"zero-point": -0.03, "spin–orbit": 0.01}}]}], "notes": ["In ωB97M-V the lowest dissociative ionisation here is e⁻ + Mo(C4H6) → Mo⁺ + 1,3-C4H6 + 2 e⁻, at 8.07 eV. It's the lowest in the other methods too."]}, "structures": [{"species": "Mo(C4H6)", "spin": "triplet", "⟨S²⟩_in_ωB97M-V": 2.02, "spins_relaxed": ["singlet", "triplet", "quintet", "septet"], "electronic_energies_of_other_low_spins_over_this_one_eV": {"quintet": {"ωB97M-V": 0.01, "PBE0-D3(BJ)": -0.07, "r²SCAN-D4": -0.14, "B2GP-PLYP-D3(BJ)": 0.09}, "singlet": {"ωB97M-V": 0.26, "PBE0-D3(BJ)": 0.32, "r²SCAN-D4": 0.31, "B2GP-PLYP-D3(BJ)": 0.3, "note": "This is a mixture of spins (⟨S²⟩ is 0.86 in ωB97M-V), so the pure singlet's gap may differ much. It's probably about twice as large."}}, "starts_relaxed": {"by the learned potential": 160, "by DFT": 5}, "in_ωB97X-D3(BJ)": {"parts": [{"part": "Mo", "count": 1, "Hirshfeld_charge_e": 0.48, "Hirshfeld_spin": 1.94}, {"part": "C4H6", "count": 1, "distances_Å": {"Mo–C": [2.097, 2.097, 2.134, 2.134]}, "Hirshfeld_charge_e": -0.49, "Hirshfeld_spin": 0.06}], "zero_point_energy_eV": 2.343, "atoms_Å": "Mo 0.000 0.000 0.000; C -0.892 1.300 -1.438; C -1.895 0.678 -0.590; C -1.911 -0.750 -0.428; C -0.925 -1.568 -1.113; H -0.821 2.382 -1.344; H -0.746 0.960 -2.463; H -2.534 1.275 0.052; H -2.562 -1.173 0.331; H -0.878 -2.604 -0.778; H -0.774 -1.470 -2.188"}}, {"species": "Mo(C4H6)⁺", "spin": "quartet", "⟨S²⟩_in_ωB97M-V": 3.8, "spins_relaxed": ["doublet", "quartet", "sextet"], "starts_relaxed": {"by the learned potential": 32, "by DFT": 5}, "in_ωB97X-D3(BJ)": {"parts": [{"part": "Mo", "count": 1, "Hirshfeld_charge_e": 0.85, "Hirshfeld_spin": 2.87}, {"part": "C4H6", "count": 1, "distances_Å": {"Mo–C": [2.151, 2.151, 2.223, 2.223]}, "Hirshfeld_charge_e": 0.15, "Hirshfeld_spin": 0.13}], "zero_point_energy_eV": 2.39, "atoms_Å": "Mo 0.000 0.000 0.000; C -1.078 1.321 -1.312; C -2.059 0.679 -0.495; C -2.076 -0.719 -0.339; C -1.114 -1.551 -0.991; H -1.002 2.401 -1.234; H -0.866 0.935 -2.309; H -2.648 1.269 0.202; H -2.679 -1.125 0.468; H -1.066 -2.588 -0.675; H -0.896 -1.400 -2.048"}}, {"species": "Mo(C4H6)⁻", "spin": "sextet", "⟨S²⟩_in_ωB97M-V": 8.83, "spins_relaxed": ["doublet", "quartet", "sextet"], "electronic_energies_of_other_low_spins_over_this_one_eV": {"quartet": {"ωB97M-V": 0.02, "PBE0-D3(BJ)": -0.04, "r²SCAN-D4": 0.01, "B2GP-PLYP-D3(BJ)": -0.22}, "doublet": {"ωB97M-V": 0.13, "PBE0-D3(BJ)": 0.15, "r²SCAN-D4": 0.2, "B2GP-PLYP-D3(BJ)": -0.08, "note": "This is a mixture of spins (⟨S²⟩ is 1.71 in ωB97M-V), so the pure doublet's gap may differ much."}}, "starts_relaxed": {"by the learned potential": 42, "by DFT": 6}, "in_ωB97X-D3(BJ)": {"parts": [{"part": "Mo", "count": 1, "Hirshfeld_charge_e": -0.28, "Hirshfeld_spin": 4.69}, {"part": "C4H6", "count": 1, "distances_Å": {"Mo–C": [2.294, 2.299, 2.311, 2.312]}, "Hirshfeld_charge_e": -0.72, "Hirshfeld_spin": 0.31}], "zero_point_energy_eV": 2.299, "atoms_Å": "Mo 0.000 0.000 0.000; C -1.161 1.374 -1.432; C -2.120 0.671 -0.633; C -2.142 -0.723 -0.478; C -1.205 -1.613 -1.100; H -1.208 2.458 -1.418; H -0.885 0.963 -2.404; H -2.747 1.244 0.048; H -2.784 -1.114 0.309; H -1.286 -2.666 -0.849; H -0.924 -1.434 -2.139"}}], "notes_on_the_results": {"doubts": ["CCSD(T) is unsure, since its triples move it by 0.77 eV for e⁻ + Mo(C4H6) → Mo + 1,3-C4H6⁺ + 2 e⁻ (and over 0.6 eV for 2 more thresholds).", "The methods disagree on the spin of Mo(C4H6): the quintet is lower in PBE0-D3(BJ) and r²SCAN-D4, by up to 0.14 eV. The relaxed Mo(C4H6) is taken as the triplet in every method.", "The methods disagree on the spin of Mo(C4H6)⁻: the quartet is lower in PBE0-D3(BJ) and B2GP-PLYP-D3(BJ), by up to 0.22 eV. The relaxed Mo(C4H6)⁻ is taken as the sextet in every method.", "The methods disagree on the spin of Mo(C4H6)⁻: the doublet is lower in B2GP-PLYP-D3(BJ), by up to 0.08 eV. The relaxed Mo(C4H6)⁻ is taken as the sextet in every method.", "In B2GP-PLYP-D3(BJ) the vertical affinity is above the adiabatic one, by up to 0.18 eV in electronic energy, which a method's own lowest structures and states couldn't give. These are single points on ωB97X-D3(BJ)'s, so at least one of the two values is poor there."]}, "run_times": ["search over shapes, conformers and spins, with the learned potential OrbMol-v2 (11 atoms): 98 s on 4 vCPUs (AMD EPYC).", "ωB97X-D3(BJ) relaxations of a neutral species, with its vibrations, and its single points in four functionals and with spin–orbit coupling, and its ions at that structure, its Hartree–Fock orbitals and its dipole in small fields, in PySCF (11 atoms): 1,485 s on 8 vCPUs (AMD EPYC).", "CCSD(T) in a quadruple-zeta basis, in PySCF, 6 runs (11 atoms): 991 to 1,795 s each on 16 vCPUs (AMD EPYC, Intel Xeon).", "search over the ions' shapes, conformers and spins, with the learned potential OrbMol-v2, 2 runs (10 to 11 atoms): 41 to 75 s each on 4 vCPUs (AMD EPYC, Intel Xeon).", "ωB97X-D3(BJ) relaxations of a cation, with its vibrations, and its single points in four functionals and with spin–orbit coupling, in PySCF (11 atoms): 910 s on 8 vCPUs (Intel Xeon).", "ωB97X-D3(BJ) relaxations of an anion, with its vibrations, and its single points in four functionals and with spin–orbit coupling, in PySCF (11 atoms): 1,354 s on 8 vCPUs (Intel Xeon).", "ωB97X-D3(BJ) relaxations of a neutral species, with its vibrations, and its single points in four functionals and with spin–orbit coupling, and its ions at that structure, its Hartree–Fock orbitals and its dipole in small fields, in PySCF, 2 runs (1 to 10 atoms): 51 to 207 s each on 4 vCPUs (AMD EPYC).", "CCSD(T) in a quadruple-zeta basis, in PySCF, 3 runs (1 atoms): 22 to 31 s each on 4 vCPUs (AMD EPYC).", "ωB97X-D3(BJ) relaxations of a cation, with its vibrations, and its single points in four functionals and with spin–orbit coupling, in PySCF, 2 runs (1 to 10 atoms): 43 to 285 s each on 4 vCPUs (AMD EPYC).", "ωB97X-D3(BJ) relaxations of an anion, with its vibrations, and its single points in four functionals and with spin–orbit coupling, in PySCF (1 atoms): 40 s on 4 vCPUs (AMD EPYC).", "CCSD(T) in a quadruple-zeta basis, in PySCF, 2 runs (10 atoms): 155 to 211 s each on 8 vCPUs (AMD EPYC).", "ωB97X-D3(BJ) relaxations of an anion, in PySCF (10 atoms): 63 s on 4 vCPUs (AMD EPYC)."]}